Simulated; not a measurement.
{"material": "amorphous SiO₂/largely crystalline HfO₂ with an oxide layer of 75% Mo and 25% Ta", "family": "dipole layers between amorphous silica and largely crystalline hafnia", "design": {"dopant": "Ta", "codopant": "Mo", "share": 75}, "added_cations_1e14_per_cm2": {"Mo": 5.44, "Ta": 1.81}, "method": "Learned potentials made this structure. NEP89 quenched the two films, and PET-MAD relaxed them, and then, with every mass set to 25 u, melted the middle of the stack at 5000 K, held it at 3200 K for 4.5 ps, cooled it to 1400 K in 9 ps and then to 100 K, and relaxed it. r²SCAN at 500 eV (PAW, Γ point, dipole correction) then relaxed it for up to 12 steps, towards 0.12 eV/Å. Atoms tagged 0 stayed where the potentials put them, and those tagged 2 moved as one body. The undoped stacks' and crystalline oxides' values were calculated beforehand in the DFT code, with the same PAW files. A threshold shift is the vacuum step of a blank, which is the same stack with a layer of HfO₂, less this stack's.", "check_against_measurements": "This method missed its check: for six elements, differences between mean shifts were 0.32 V off, where 0.25 was allowed and predicting no change gives 0.44. That supports a large change's direction, and not its size. The other quantities are unchecked. No measured shift was compared for Mo.", "limits": "There is no silicon channel, gate metal or fixed charge, and the layer was put at the interface by hand. The potentials have no explicit long-range electrostatics. PET-MAD's energies favour large dipoles more than r²SCAN's do, so it probably exaggerates differences between layers. The slab's free faces can set its gap. The melt's height is fixed by an assumed volume for each oxide, which the added thickness mostly repeats.", "note": "This is one small glass. Its step scatters from glass to glass by 0.6 to 1.2 V, depending on the layer, so only the mean of many is a prediction. A state's shares are as the DFT code divides it among the atoms, and another division would give other shares.", "zero_of_the_shifts": "The blank only adds HfO₂ to HfO₂, which should shift nothing, yet its vacuum step lies 0.26 ± 0.05 V from that of the stack with no layer, for an unknown cause. So the zero of these shifts is unsure by about that much, and those from the blank were mostly more negative than the measured ones.", "threshold_shift_of_all_cells_V": {"mean": -0.42, "standard_error": 0.08, "cells": 127, "mean_from_the_stack_with_no_layer": -0.156}, "r2SCAN": {"vacuum_step_hafnia_less_silica_eV": -0.379, "slab_gap_eV": 2.395, "highest_filled_state_shares": {"O": 0.95, "Si": 0.0, "Hf": 0.03, "Mo": 0.01, "Ta": 0.01}, "lowest_empty_state_shares": {"O": 0.38, "Si": 0.0, "Hf": 0.01, "Mo": 0.59, "Ta": 0.02}, "threshold_shift_V": -1.017, "largest_force_left_eV_per_angstrom": 0.086, "dopants": {"Mo": {"effective_coordination_number": 3.79, "oxygen_bond_angstrom": 1.773, "share_of_its_oxygens_on_Si": 0.14, "share_of_its_oxygens_on_Hf": 0.27}, "Ta": {"effective_coordination_number": 5.11, "oxygen_bond_angstrom": 1.95, "share_of_its_oxygens_on_Si": 0.11, "share_of_its_oxygens_on_Hf": 0.33}}, "Si_O_Si_bridges": 46, "oxygens_on_one_Si": 4, "O_O_bonds": 0}, "structure_from_the_learned_potentials": {"cell_angstrom": [10.5, 10.5, 31.0], "elements": "O O Si O Si O O O O O Si Si O O O O O O O Si O O Si O O O O O Si O O O O Si O Si O Si O O Si O O O Si O O O Si O Si Si Si Si Si O O O O O O O O O Si Si Si Si O Si O Si O O O Hf O O O O O O O Hf Hf O O O O O Hf Hf O O O O O O Hf Hf O O Hf O Hf O O Hf Hf O Hf Hf O O Hf O Hf O O Hf O O O O O O Hf O Hf O O Hf O O O Hf O Hf Hf O O Hf Hf O O O O O O O Mo O O O O Ta O O Mo O O Mo Mo O O O Mo Ta O O O Mo O O O", "tags": "1110110010000111110001001100101010111010100110110100000000110000011111112122121211122221112122111121111112211221122212222121222211221112112221121111111111111111111111111111111", "positions_angstrom": [[2.517, 3.574, 12.092], [10.203, 4.617, 9.666], [1.211, 0.642, 9.413], [2.556, 7.418, 8.892], [1.984, 2.063, 12.128], [7.204, 9.187, 12.626], [2.048, 0.667, 8.065], [3.734, 3.728, 6.131], [1.321, 9.624, 10.005], [0.396, 8.59, 7.847], [4.088, 7.032, 8.541], [5.14, 9.681, 7.012], [4.251, 5.845, 7.454], [3.141, 1.256, 12.941], [4.916, 10.256, 14.247], [7.601, 3.959, 12.736], [0.18, 7.262, 10.06], [0.728, 5.5, 11.89], [7.866, 5.01, 7.742], [4.957, 4.532, 6.816], [5.914, 10.472, 8.214], [8.11, 0.011, 9.654], [1.022, 4.642, 8.705], [4.654, 8.32, 7.751], [9.088, 1.968, 10.994], [6.304, 8.768, 10.238], [7.579, 8.41, 8.043], [7.849, 2.363, 8.481], [9.57, 1.373, 12.431], [9.134, 9.117, 5.97], [0.515, 2.01, 12.848], [1.551, 3.405, 7.793], [7.059, 4.191, 10.134], [1.189, 8.236, 9.195], [8.299, 1.579, 13.399], [10.138, 5.888, 10.742], [4.821, 8.092, 12.208], [7.139, 3.821, 8.561], [3.349, 5.986, 11.956], [9.204, 5.132, 5.599], [2.198, 4.997, 11.428], [6.347, 9.361, 5.937], [3.873, 10.435, 6.339], [2.226, 4.912, 9.785], [5.884, 9.215, 11.705], [7.524, 7.031, 5.856], [6.053, 5.81, 11.979], [1.801, 1.565, 10.597], [2.306, 0.413, 6.481], [5.208, 0.174, 11.719], [7.704, 5.474, 6.194], [7.001, 9.549, 9.037], [0.225, 5.644, 5.987], [2.143, 3.384, 6.251], [7.676, 8.526, 6.417], [5.615, 3.677, 8.032], [6.231, 4.824, 5.787], [2.024, 1.841, 5.748], [4.829, 6.629, 9.892], [10.268, 1.167, 8.89], [0.423, 7.21, 5.531], [0.58, 5.734, 7.58], [1.295, 9.807, 5.815], [1.266, 4.502, 5.422], [0.193, 8.676, 6.255], [4.752, 6.607, 11.506], [7.345, 4.968, 11.511], [8.798, 1.457, 9.478], [8.622, 5.947, 11.276], [7.182, 2.725, 13.684], [5.688, 2.182, 13.313], [4.715, 0.912, 13.089], [9.168, 6.876, 23.743], [0.521, 0.791, 18.086], [7.419, 9.628, 25.517], [5.672, 8.339, 25.137], [5.581, 7.97, 19.923], [2.173, 4.356, 23.554], [5.687, 0.162, 19.936], [3.923, 1.946, 25.576], [7.89, 4.355, 17.777], [5.715, 2.653, 19.857], [0.077, 6.84, 18.17], [9.175, 3.097, 25.141], [0.42, 0.512, 24.043], [5.677, 4.347, 23.557], [0.424, 1.946, 25.57], [0.641, 2.92, 21.296], [0.317, 0.244, 21.918], [5.058, 1.831, 15.949], [9.17, 8.34, 25.136], [9.096, 9.243, 21.508], [3.916, 9.63, 25.511], [7.42, 7.188, 25.564], [3.796, 2.97, 21.432], [5.617, 5.455, 19.999], [3.893, 8.256, 21.75], [3.858, 5.531, 21.897], [7.42, 5.756, 24.037], [7.396, 1.44, 20.133], [7.4, 0.235, 21.906], [5.757, 8.554, 16.652], [5.636, 9.379, 21.474], [7.551, 5.446, 21.772], [2.177, 9.386, 21.443], [3.918, 7.19, 25.563], [3.921, 4.385, 25.509], [2.189, 4.158, 21.512], [0.211, 1.224, 20.138], [0.416, 9.631, 25.508], [3.919, 5.759, 24.037], [7.24, 6.824, 20.236], [3.841, 0.767, 18.022], [7.425, 1.944, 25.578], [3.921, 0.512, 24.049], [0.422, 4.386, 25.505], [3.945, 6.824, 20.259], [5.674, 9.598, 23.559], [2.171, 6.878, 23.739], [5.675, 3.094, 25.144], [2.174, 1.626, 23.755], [2.162, 0.462, 20.119], [5.67, 6.872, 23.747], [0.452, 8.28, 21.678], [2.168, 9.602, 23.553], [9.173, 4.351, 23.554], [2.174, 3.098, 25.139], [5.674, 1.623, 23.762], [4.061, 1.394, 20.079], [3.118, 3.051, 18.64], [9.171, 1.626, 23.757], [7.422, 0.509, 24.05], [9.084, 0.006, 19.953], [2.132, 1.798, 15.859], [7.293, 8.189, 21.764], [2.17, 8.342, 25.133], [0.433, 5.48, 21.846], [5.696, 4.028, 21.371], [0.42, 5.761, 24.032], [7.425, 4.384, 25.512], [9.165, 9.601, 23.557], [9.212, 4.015, 21.343], [0.428, 6.835, 20.175], [0.421, 7.19, 25.559], [2.204, 5.252, 19.784], [3.804, 4.038, 16.552], [9.093, 7.687, 20.177], [8.519, 9.174, 15.184], [2.202, 7.909, 19.933], [8.772, 6.129, 16.081], [3.674, 2.079, 16.86], [3.987, 0.288, 21.892], [9.491, 5.162, 19.65], [1.34, 5.077, 17.086], [6.031, 5.603, 16.433], [8.228, 2.744, 16.886], [7.512, 1.51, 18.011], [10.063, 3.431, 17.113], [2.866, 4.867, 17.875], [7.449, 2.947, 21.629], [0.8, 9.814, 15.702], [8.826, 8.999, 13.514], [0.539, 0.852, 16.334], [9.162, 2.547, 19.897], [6.454, 7.407, 14.523], [3.642, 7.757, 15.043], [5.122, 8.545, 15.001], [9.686, 5.273, 17.661], [9.436, 1.373, 15.792], [9.848, 10.262, 12.55], [7.33, 3.111, 15.238], [7.114, 6.86, 16.429], [7.463, 7.137, 18.141], [9.577, 7.514, 13.313], [3.744, 6.369, 18.081]]}, "structure_after_r2SCAN": {"cell_angstrom": [10.5, 10.5, 31.0], "elements": "O O Si O Si O O O O O Si Si O O O O O O O Si O O Si O O O O O Si O O O O Si O Si O Si O O Si O O O Si O O O Si O Si Si Si Si Si O O O O O O O O O Si Si Si Si O Si O Si O O O Hf O O O O O O O Hf Hf O O O O O Hf Hf O O O O O O Hf Hf O O Hf O Hf O O Hf Hf O Hf Hf O O Hf O Hf O O Hf O O O O O O Hf O Hf O O Hf O O O Hf O Hf Hf O O Hf Hf O O O O O O O Mo O O O O Ta O O Mo O O Mo Mo O O O Mo Ta O O O Mo O O O", "tags": "1110110010000111110001001100101010111010100110110100000000110000011111112122121211122221112122111121111112211221122212222121222211221112112221121111111111111111111111111111111", "positions_angstrom": [[2.512, 3.61, 12.077], [10.206, 4.608, 9.67], [1.236, 0.655, 9.436], [2.556, 7.418, 8.892], [1.967, 2.106, 12.137], [7.094, 9.304, 12.706], [2.048, 0.667, 8.065], [3.734, 3.728, 6.131], [1.322, 9.627, 10.002], [0.396, 8.59, 7.847], [4.088, 7.032, 8.541], [5.14, 9.681, 7.012], [4.251, 5.845, 7.454], [3.098, 1.341, 13.013], [4.861, 10.383, 14.318], [7.558, 4.025, 12.772], [0.176, 7.26, 10.045], [0.727, 5.529, 11.882], [7.866, 5.01, 7.742], [4.957, 4.532, 6.816], [5.914, 10.472, 8.214], [8.152, -0.005, 9.596], [1.022, 4.642, 8.705], [4.654, 8.32, 7.751], [8.96, 1.952, 11.047], [6.299, 8.845, 10.277], [7.579, 8.41, 8.043], [7.849, 2.363, 8.481], [9.509, 1.44, 12.496], [9.134, 9.117, 5.97], [0.478, 2.076, 12.799], [1.551, 3.405, 7.793], [7.056, 4.217, 10.135], [1.189, 8.236, 9.195], [8.328, 1.739, 13.548], [10.134, 5.892, 10.734], [4.77, 8.145, 12.186], [7.139, 3.821, 8.561], [3.35, 6.023, 11.934], [9.204, 5.132, 5.599], [2.198, 5.031, 11.423], [6.347, 9.361, 5.937], [3.873, 10.435, 6.339], [2.223, 4.928, 9.778], [5.819, 9.296, 11.73], [7.524, 7.031, 5.856], [6.064, 5.886, 11.974], [1.862, 1.556, 10.614], [2.306, 0.413, 6.481], [5.12, 0.244, 11.759], [7.704, 5.474, 6.194], [7.001, 9.549, 9.037], [0.225, 5.644, 5.987], [2.143, 3.384, 6.251], [7.676, 8.526, 6.417], [5.615, 3.677, 8.032], [6.231, 4.824, 5.787], [2.024, 1.841, 5.748], [4.847, 6.66, 9.886], [10.294, 1.237, 8.972], [0.423, 7.21, 5.531], [0.58, 5.734, 7.58], [1.295, 9.807, 5.815], [1.266, 4.502, 5.422], [0.193, 8.676, 6.255], [4.751, 6.659, 11.501], [7.335, 5.002, 11.52], [8.79, 1.465, 9.505], [8.627, 5.961, 11.277], [7.146, 2.841, 13.793], [5.687, 2.238, 13.364], [4.675, 1.005, 13.14], [8.79, 7.283, 24.048], [0.149, 1.087, 18.448], [7.041, 10.036, 25.822], [5.293, 8.747, 25.442], [5.197, 8.381, 20.218], [1.795, 4.763, 23.858], [5.311, 0.574, 20.232], [3.544, 2.353, 25.88], [7.594, 4.663, 17.978], [5.348, 3.069, 20.151], [-0.292, 7.194, 18.44], [8.797, 3.505, 25.446], [0.042, 0.919, 24.348], [5.298, 4.755, 23.861], [0.046, 2.353, 25.875], [0.277, 3.323, 21.607], [-0.049, 0.643, 22.225], [4.592, 2.139, 16.017], [8.791, 8.748, 25.44], [8.714, 9.63, 21.814], [3.538, 10.038, 25.816], [7.042, 7.596, 25.868], [3.413, 3.38, 21.709], [5.237, 5.857, 20.313], [3.514, 8.658, 22.051], [3.469, 5.942, 22.198], [7.042, 6.164, 24.342], [7.022, 1.844, 20.435], [7.018, 0.642, 22.205], [5.449, 8.74, 16.794], [5.255, 9.795, 21.777], [7.192, 5.847, 22.052], [1.802, 9.786, 21.745], [3.54, 7.598, 25.868], [3.542, 4.793, 25.814], [1.814, 4.569, 21.825], [-0.161, 1.623, 20.468], [0.038, 10.039, 25.812], [3.541, 6.166, 24.342], [6.846, 7.232, 20.542], [3.566, 1.209, 18.272], [7.046, 2.351, 25.883], [3.543, 0.919, 24.354], [0.044, 4.794, 25.809], [3.564, 7.234, 20.558], [5.296, 10.006, 23.863], [1.793, 7.286, 24.044], [5.297, 3.502, 25.448], [1.795, 2.034, 24.06], [1.802, 0.868, 20.416], [5.292, 7.28, 24.052], [0.07, 8.68, 21.959], [1.79, 10.009, 23.858], [8.795, 4.758, 23.858], [1.795, 3.505, 25.444], [5.296, 2.03, 24.067], [3.687, 1.806, 20.357], [2.714, 3.435, 18.932], [8.793, 2.034, 24.062], [7.044, 0.917, 24.355], [8.713, 0.402, 20.272], [1.734, 2.16, 16.175], [6.909, 8.59, 22.067], [1.791, 8.75, 25.437], [0.059, 5.89, 22.141], [5.318, 4.427, 21.679], [0.042, 6.168, 24.336], [7.047, 4.792, 25.816], [8.786, 10.009, 23.862], [8.844, 4.408, 21.654], [0.04, 7.231, 20.453], [0.043, 7.598, 25.864], [1.84, 5.633, 20.064], [3.489, 4.398, 16.852], [8.705, 8.067, 20.465], [8.398, 9.393, 15.272], [1.822, 8.304, 20.231], [8.51, 6.441, 16.355], [3.327, 2.478, 17.076], [3.613, 0.696, 22.189], [9.198, 5.489, 19.921], [0.985, 5.427, 17.388], [5.728, 5.84, 16.651], [7.934, 3.036, 17.108], [7.169, 1.889, 18.281], [9.762, 3.684, 17.409], [2.517, 5.228, 18.188], [7.07, 3.35, 21.937], [0.554, 10.098, 16.114], [8.699, 9.106, 13.627], [0.215, 1.136, 16.705], [8.788, 2.936, 20.222], [6.324, 7.583, 14.703], [3.481, 7.894, 14.999], [4.954, 8.688, 15.096], [9.404, 5.574, 17.946], [9.1, 1.565, 16.123], [9.759, 10.328, 12.647], [7.163, 3.285, 15.337], [6.821, 7.092, 16.707], [7.082, 7.4, 18.424], [9.384, 7.581, 13.49], [3.389, 6.732, 18.379]]}, "run_times": ["melt and quench of 2 cells with the learned potential PET-MAD, 64 runs (175 atoms): 2,414 to 6,155 s each on 4 vCPUs (AMD EPYC, Intel Xeon).", "r²SCAN relaxation, 128 runs (175 atoms): 132 to 1,248 s each on 16 vCPUs (AMD EPYC, Intel Xeon).", "HSE06 single point, 4 runs (175 atoms): 655 to 1,782 s each on 16 vCPUs (AMD EPYC, Intel Xeon)."]}